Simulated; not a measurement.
{"formula": "Ru6ZnSi5", "space_group": "Immm", "property": "orbital make-up of the electronic states", "method": {"name": "r²SCAN, with Löwdin's projections of the states", "program": "our DFT code", "known_error": "In our tests on 61 crystals, our DFT code and VASP agreed within 0.05 eV on a centre and 1 point on a share nine times in ten, but another choice of orbitals often changes a share by 10 to 60% of itself, and typically moves a centre by 0.1 eV, or by 0.3 for an early metal's d and 0.7 for a metal's p."}, "notes": ["Our DFT code projects the states on free atoms' orbitals, made orthogonal by Löwdin's method, and our own script averages over energy, so counts and shares are approximate.", "A shell's centre is the mean energy of the middle 80% of its filled states, over all its element's atoms, and its marks are the means around their 10% and 90% points. Its count includes its share of the bonds, so a formally empty shell has one too.", "In our tests against measurement (in arXiv:1505.05245 and arXiv:2007.11150), r²SCAN put the d states of Zn and Cd 1.6 to 3.2 eV too high.", "Energies are from the Fermi level, and states are counted down to −12 eV, or −17 for Zn 3d and Si 3p. A shell may have gaps between its marks, so its centre is a mean and needn't be a level. Weight in a distant band can pull a mark far out, and the centre too.", "Densities of states are of both spins, and are converged to about 5%, except beside narrow peaks and in dips. Those at the Fermi level are averaged over about 0.1 eV, so beside a steep edge they take in its tail.", "The rest of the states lies in shells that aren't named, such as most elements' outer s, or in no orbital, as between the atoms. Most metals' empty p shells aren't projected on, so their neighbours' counts and shares take in part of that weight."], "values": {"filled_shells": {"Ru 4d": {"electrons_per_atom": 7.6, "centre_eV": -2.93, "lower_mark_eV": -6.6, "upper_mark_eV": -0.8}, "Zn 3d": {"electrons_per_atom": 9.9, "centre_eV": -7.49, "lower_mark_eV": -7.7, "upper_mark_eV": -6.2}, "Si 3p": {"electrons_per_atom": 2.6, "centre_eV": -5.02, "lower_mark_eV": -8.6, "upper_mark_eV": -1.7}}, "states_at_the_fermi_level_per_eV_per_atom": 0.21, "mean_states_per_eV_per_atom_in_ranges_from_the_fermi_level": {"−1.5 to 0 eV": 0.71, "−0.3 to 0 eV": 0.33, "0 to 0.3 eV": 0.19, "0 to 1.5 eV": 0.2}, "shares_at_the_fermi_level_percent": {"Ru 4d": 63, "Si 3p": 18, "Zn 3d": 1, "the rest": 19}, "states_at_the_fermi_level_per_eV_per_atom_of_its_element": {"Ru 4d": 0.27, "Zn 3d": 0.02, "Si 3p": 0.089}}, "structure": {"cell": {"a": 4.122, "b": 5.851, "c": 12.377}, "sites": [["Ru", "4g", 0, 0.2594, 0], ["Ru", "8l", 0, 0.2446, 0.3294], ["Zn", "2b", 0, 0.5, 0.5], ["Si", "2c", 0.5, 0.5, 0], ["Si", "4i", 0, 0, 0.1636], ["Si", "4j", 0.5, 0, 0.3326]], "relaxed_in": "r²SCAN", "starting_structure": "a guess, made by putting other elements into another crystal's structure, and relaxing or resizing it with learned potentials"}, "ground_state": {"method": "r²SCAN", "program": "our DFT code", "energy_above_hull_meV_per_atom": 0, "magnetic_order": "none"}, "notes_on_the_results": {"notes": ["Within 1.5 eV of the Fermi level the density of states, per eV and atom and averaged over about 0.1 eV, is highest (1.11) at the lower end of that range. Within 1.5 eV of the Fermi level it is lowest (0.11) at +1.05 eV."]}, "run_times": {"this_property": ["Our DFT code, r²SCAN single point with density of states (12 atoms, 9×9×9 k-mesh, 17×17×17 k-mesh for the density of states): 49 s on 16 vCPUs (AMD EPYC)."]}}